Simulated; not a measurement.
{"formula": "Pd6Cu2Zn", "space_group": "Fmmm", "property": "optical response and colour of a metal", "method": {"name": "r²SCAN", "program": "dft", "known_error": "In our tests on 21 metals, its reflectance near 633 nm missed the measured one by 4 percentage points in the median, but by 19 to 28 in copper, TiN and AuAl₂, and in an earlier test by 38 in VN."}, "notes": ["The spectrum is that of independent particles, without local fields or spin–orbit coupling. The free electrons' damping isn't calculated, but taken as 0.1 eV. The transitions between bands are smeared by 0.1 eV, and their lifetimes, which would smooth peaks and dips, are left out.", "A reflectance is a flat surface's at normal incidence, and the colour is that of its mirror reflection in daylight. They and ε are means over polarisations. The film is free-standing and has that mean ε, and the sunlight is AM1.5G. The sphere is far smaller than the wavelength, and a value for a range is a mean over photon energy.", "r²SCAN puts the filled d bands of Cu too high, so any transitions from them begin too low, in a true metal by some tenths of an eV.", "The lowest plasmon is taken as the first energy at which ε₁ rises through zero with an ε₂ under 2, or under 5 if that zero is sharp."], "structure": {"cell": {"a": 3.936, "b": 10.8, "c": 11.817}, "sites": [["Pd", "8h", 0, 0.343, 0], ["Pd", "16m", 0, 0.1585, 0.1663], ["Cu", "8i", 0, 0, 0.3302], ["Zn", "4a", 0, 0, 0]], "relaxed_in": "r²SCAN", "starting_structure": "a calculated one from the Alexandria database"}, "values": {"unscreened_plasma_energy_of_free_electrons_eV": 6.14, "least_unscreened_plasma_energy_over_polarisations_eV": 5.69, "polarisation_of_plasmon_and_onset": "along a", "lowest_plasmon_eV": null, "interband_onset_eV": null, "reflectance_percent": {"450 nm": 55, "550 nm": 62, "633 nm": 66, "650 nm": 66}, "permittivity_at_633_nm": {"ε1": -10, "ε2": 16}, "interband_ε2": {"0.5 eV": 45, "0.75 eV": 41, "1 eV": 32, "1.25 eV": 25, "1.5 eV": 22, "2 eV": 15, "3 eV": 9.6, "5 eV": 6.0}, "plasmonic_quality_−ε1/ε2_at_633_nm": 0.63, "colour_CIELAB": {"L*": 83, "a*": 1, "b*": 6, "C*": 6}, "sunlight_absorbed_by_an_opaque_piece_percent": 32, "daylight_through_a_10_nm_film_percent": 28, "width_of_hyperbolic_range_eV": 0.0, "absorption_of_a_small_sphere_in_water_um2_per_um3": {"400 to 700 nm": 21, "700 to 1350 nm": 4.4}, "mean_interband_ε2_from_800_to_2500_nm": 32}, "ground_state": {"method": "r²SCAN", "program": "dft", "energy_above_hull_meV_per_atom": 6, "magnetic_order": "none"}, "notes_on_the_results": {"notes": ["The free electrons' plasma energy is 6.14 eV (6.4 along a, 5.7 along b and 6.3 along c). The plasmon is given for light polarised along a, where the crystal conducts best. That polarisation's ε₁ first rises through zero at 7.27 eV, but with an ε₂ of 2.6 that is too damped to count as a plasmon. With such a loss a zero counts only if its width is under a fifth of its energy, and this one's width is 6.68 eV. That polarisation has no plasmon up to 24 eV.", "For light polarised along a, the ε₂ of the transitions between bands is already over 1 at 0.3 eV, the lowest energy that is looked at, so no onset is given.", "At 633 nm, depending on the polarisation, it reflects 67% along a, 63% along b and 66% along c, a contrast of 4 points.", "The absorption of a small sphere of it in water has no strong, clear peak between 0.5 and 5 eV, but rises to 81 μm² per μm³ by 5 eV. The sphere's plasmon needs ε₁ near −3.5 and a small ε₂."]}, "run_times": {"this_property": ["r²SCAN single point with independent-particle optics (9 atoms, 648 k-points, 152 bands, k·p interpolation between the k-points): 4.5 min on 4 vCPUs (AMD EPYC)."]}}